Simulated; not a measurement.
{"formula": "NbMo14Al", "space_group": "Cmmm", "property": "Bader charges", "method": {"name": "r²SCAN, with Bader's analysis of the density", "program": "our DFT code", "known_error": "In our tests on over 100 crystals, our DFT code's and VASP's mean charges of an element differed by 0.01 e in the median, and by about 0.3 e at most, in perchlorates, where our DFT code's match a calculation with all the electrons."}, "notes": ["Sites are numbered by element in the order of the structure's list, and are given only where an element's atoms differ by 0.05 e or more.", "A Bader charge is not an oxidation state: in a salt it's usually smaller, and in an alloy it also counts how the atoms share the space.", "Our own script averages the atoms' charges, and gives any maximum of the density on a bond between two like atoms of a non-metal or metalloid to those atoms.", "Electrons between the atoms, as in an electride, count as an atom's unless the density has a maximum there."], "values": {"mean_charges_e": {"Nb": 0.67, "Mo": -0.11, "Al": 0.91}, "charges_of_unlike_sites_e": {"Mo1": 0.04, "Mo2": -0.01, "Mo3": -0.42, "Mo4": 0.01, "Mo5": -0.03, "Mo6": -0.17}, "mean_basin_volumes_Å3": {"Nb": 14.3, "Mo": 16.2, "Al": 9.9}}, "structure": {"cell": {"a": 6.301, "b": 8.931, "c": 8.925}, "sites": [["Nb", "2a", 0, 0, 0], ["Mo", "2c", 0.5, 0, 0.5], ["Mo", "2d", 0, 0, 0.5], ["Mo", "4e", 0.25, 0.25, 0], ["Mo", "4f", 0.25, 0.25, 0.5], ["Mo", "8n", 0, 0.2546, 0.2481], ["Mo", "8o", 0.2489, 0, 0.2554], ["Al", "2b", 0.5, 0, 0]], "relaxed_in": "r²SCAN", "starting_structure": "a calculated one from the Alexandria database"}, "ground_state": {"method": "r²SCAN", "program": "our DFT code", "energy_above_hull_meV_per_atom": 55, "magnetic_order": "none"}, "run_times": {"this_property": ["Our DFT code, r²SCAN single point with Bader charges (16 atoms, 864 k-points): 78 s on 16 vCPUs (Intel Xeon)."]}}